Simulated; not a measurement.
{"formula": "USbS", "space_group": "P4/nmm", "property": "band gap", "method": {"name": "HSE06, without phonons or spin–orbit coupling", "program": "dft", "known_error": "In our tests HSE06 left no gap in two magnets that are measured to have one of about 1 eV or more."}, "notes": ["The calculation keeps the crystal's symmetry, so it could miss a gap that needs orbitals or charges to order, or atoms to pair.", "The remaining notes are on the crystal's structure and ground state.", "A partly filled 5f shell has several states in r²SCAN, and a calculation can end in one that is up to 0.1 eV per atom above the lowest, with another gap and another ranking of the magnetic orders. In our tests, r²SCAN's volumes for metals with moments on uranium ran from 4% too small to 7% too large.", "DFT can miss strong correlation in the 5f bands of uranium, so the real states at the Fermi level may be quite different.", "r²SCAN can give a metal moments that are too large, or that the real one lacks, and can choose the wrong order."], "caution": "The crystal's structure or ground state is in some doubt; see the notes after the results.", "values": {"band_gap_eV": 0.0}, "structure": {"origin_choice": 2, "cell": {"a": 4.13, "c": 8.695}, "sites": [["U", "2c", 0.25, 0.25, 0.3016], ["Sb", "2a", 0.75, 0.25, 0], ["S", "2c", 0.25, 0.25, 0.6278]], "relaxed_in": "r²SCAN", "starting_structure": "a calculated one from the Materials Project"}, "ground_state": {"method": "r²SCAN", "program": "dft", "energy_above_hull_meV_per_atom": 0, "band_gap_eV": 0.0, "band_gap_with_spin_orbit_eV": 0.0, "magnetic_order": "ferromagnetic", "kind_of_order_is_decided_in_this_method": false}, "notes_on_the_results": {"notes": ["Neither spin has a gap at the Fermi level in HSE06.", "The remaining notes are on the crystal's structure and ground state.", "The ground state's moments on uranium are the spins alone, without the orbital moments that spin–orbit coupling brings. The real moments on uranium, and their order, may be quite different, and in many such metals they vanish.", "The magnetic order is undecided, since the lowest states are too close to rank with confidence."]}, "run_times": {"this_property": ["HSE06 single point with band energies, 4 runs (6 atoms, 147 k-points, bands at 11 k-points, spin-polarised): 3.8 to 5.5 min each on 16 vCPUs (AMD EPYC), summing to 18 min.", "PBEsol+U single point, 3 runs (6 atoms, 16 k-points, spin-polarised): 4 to 6 s each on 4 vCPUs (AMD EPYC), summing to 15 s.", "PBEsol+U search for the lowest filling of the orbitals (6 atoms, 16 k-points, spin-polarised, light settings): 5 s on 4 vCPUs (AMD EPYC).", "Together these used 4.8 vCPU-hours."]}}